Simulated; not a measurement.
{"formula": "PrSiP3", "space_group": "Pna2_1", "property": "refractive index and optical absorption", "method": {"name": "r²SCAN by independent particles, moved to HSE06's gap, without excitons, local fields, phonons or spin–orbit coupling", "program": "our DFT code"}, "notes": ["The 4f electrons of Pr are held in the core, so every transition from or to them is missing, and the real crystal can absorb light below these onsets.", "The onsets share the error of HSE06's gap. In our tests on six semiconductors with 4f electrons in the core, HSE06's gap was narrower than the measured one, mostly an edge of absorption, by 0.35 eV on average and by up to 0.6.", "Coordinates of k are in the reciprocal axes of the conventional cell.", "The remaining notes are on the crystal's structure and ground state.", "Pr is calculated as trivalent, with its 4f electrons held in the core, so their moment and levels are left out. Its PAW file is pslibrary's, regenerated with an added f projector that was set by agreement with VASP."], "caution": "Some of these results are doubtful; see the notes after them.", "values": {"refractive_index_at_long_wavelengths": 3.39, "electronic_permittivity": 11.5, "refractive_index_at_589_nm": 3.88, "refractive_index_at_589_nm_by_polarisation": {"along a": 3.78, "along b": 3.88, "along c": 3.98}, "birefringence_at_long_wavelengths": 0.178, "birefringence_at_589_nm": 0.195, "abbe_number": null, "onset_of_direct_absorption_at_1_per_μm_eV": 1.06, "onset_above_band_gap_eV": 0.21, "onset_of_direct_absorption_at_10_per_μm_eV": 2.14, "direct_absorption_at_589_nm_per_μm": 9.2, "efficiency_of_an_ideal_solar_cell_0.5_μm_thick_by_direct_absorption_percent": 22.7}, "structure": {"cell": {"a": 5.904, "b": 25.523, "c": 5.738}, "sites": [["Pr", "4a", 0.025, 0.0984, 0], ["Pr", "4a", 0.026, 0.4098, 0.4993], ["Si", "4a", 0.055, 0.7062, 0.4213], ["Si", "4a", 0.1155, 0.2092, 0.4235], ["P", "4a", 0.0187, 0.1281, 0.5025], ["P", "4a", 0.0227, 0.7118, 0.032], ["P", "4a", 0.029, 0.3754, 0.0022], ["P", "4a", 0.0867, 0.2162, 0.0339], ["P", "4a", 0.1836, 0.9977, 0.2979], ["P", "4a", 0.1853, 0.9978, 0.6957]], "relaxed_in": "r²SCAN", "starting_structure": "a calculated one from the Materials Project"}, "ground_state": {"method": "r²SCAN", "program": "our DFT code", "energy_above_hull_meV_per_atom": 0, "magnetic_order_without_4f_moments": "none"}, "notes_on_the_results": {"notes": ["Every transition is moved up by 0.28 eV, which makes the least direct gap 0.95 eV, as in HSE06. The band gap in HSE06 is 0.86 eV, and without phonons nothing is absorbed between the two.", "The transition across r²SCAN's least direct gap, at a point near k = (0.46, 0, 0), is forbidden or nearly so: its Kane energy 2|p|²/m is under 0.01 eV. The first transition at that point whose mean Kane energy is 1 eV or more lies 2.01 eV higher.", "Some polarisation reaches 1 per μm at 1.01 eV, and at 1.30 eV all of them do, a spread of 0.29 eV. By axis, it is first reached at 1.07 eV along a, 1.30 eV along b and 1.01 eV along c. In between, the strongest absorption falls back to 1.9 per μm, at 1.21 eV.", "Up to 8 eV, the mean ε₂, smoothed, has a peak of 16 at 5.0 eV.", "Light of 589 nm lies above the direct gap, so the index there is the real part of a complex one, which we haven't tested and which can change fast with the wavelength. The mean index rises by 0.2469 from 656 to 486 nm, for an Abbe number of 11.7, which doesn't count, since the crystal absorbs at or near those wavelengths.", "Sunlight (AM1.5G) offers 52.2 mA/cm² above the band gap of 0.86 eV, of which a film 500 nm thick on a mirror, with no reflection at its front, absorbs 43.5 by direct transitions. With only the radiative loss of a perfect absorber with that gap, a film's efficiency would be 22.7%.", "The remaining notes are on the crystal's structure and ground state.", "Learned potentials relaxed some other structures of this formula and put them higher, and DFT didn't calculate them, so one may still be lower.", "In r²SCAN, a gap as narrow as this crystal's is often half the real one, or less."], "on_the_method": {"known_error": "We have no test with 4f electrons held in the core, and in our tests on 54 other crystals with direct gaps over 1.2 eV, it missed the refractive index measured below the gap by 3% on average."}}, "run_times": {"this_property": ["Our DFT code, HSE06 single point with band energies (40 atoms, 12 k-points, bands at 10 k-points): 10 min on 32 vCPUs (AMD EPYC).", "Our DFT code, r²SCAN single point with independent-particle optics, 2 runs (40 atoms, 40 k-points): 59 s (1 k-point for the optics, 97 empty bands) and 20 min (202 empty bands) on 16 vCPUs (AMD EPYC).", "Together these used 11 vCPU-hours."]}}